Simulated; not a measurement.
{"series": "one dangling bond's passivants (at H91, a dangling bond on Si, backed by three N) in a stack of SiO₂ on Si₃N₄, by the passivant", "what_changes": "the passivant", "about": "These values are gathered from the members' own records, and the series may have further members that aren't given here. A pair of members is compared in the methods that have both. The methods disagree on it if two put it in opposite orders, each by more than any stated margin, and it's otherwise too close to tell if one is within that margin. Signs are counted likewise. A percentage is null where the mean size is within the margin. Agreement between methods doesn't show that they're right.", "quantities": [{"quantity": "the energy that passivation takes up, in eV, with atoms exchanged with their elements and the Fermi level at mid-gap in amorphous Si₃N₄", "methods_and_checks": ["Plane-wave PAW DFT, with waves that fade out about a cutoff of 510 eV and end at 561, the one k-point (¼, ¼, ¼) and 0.01 eV of Gaussian smearing. The meta-GGA r²SCAN and the screened hybrid HSE06 each relaxed all the atoms, at a fixed lattice. The learned potential PET-MAD proposed the forms. Each defect is in its lowest held charge, and a group such as OH is whole unless a note says otherwise. A layer's band edges are calculated apart, in the same functional on a k-mesh, and lined up by the potential at its inner atoms. They are the bulk material's, and lack a thin layer's confinement, though a monolayer's are those of the lone sheet. A crystal's have r²SCAN's shift from spin–orbit coupling, which nothing else has, and a glass's lie in the tails of its bands. Against 10 measured activation energies of H₂'s reaction with dangling bonds and of the H's loss, with zero-point terms, HSE06 was 0.35 eV off on average (16% of their size). That missed our marks, but beat predicting no change between like cases. The others' mean misses were: HISS 0.36 eV (17%), r²SCAN 0.39 eV (18%). At the Si and Ge of a channel, its barriers counted from H₂ in the gas were on average 0.33 eV too low (21%), and its energies to free an H atom 0.48 eV too high (18%). Some of the measured barriers count from H₂ dissolved in the oxide, which could move that first error by 0.1 eV (6%) either way. Those are all in Si, SiGe, SiC or SiO₂, and no other material's, passivant's or step's energy was checked. r²SCAN's anharmonic X–H stretches were on average 2.6% from 12 measured ones, some of them on free surfaces. That failed our check, as it did no better between like cases than predicting no change. Against 10 measured levels of dangling bonds at Si and SiC under SiO₂, HSE06 was 0.58 eV off on average (28% of the gap). That failed our check, as it did no better between like cases than predicting no change. On Si its +1/0 levels were on average 0.31 eV too low (28%), and its 0/−1 levels 0.13 eV too high (12%). On SiC those of a C adatom over a second-layer C, which may not be the measured centre, were 2.01 eV too high (62%). Against 46 measured levels of main-group defects in bulk crystals, placed in the middle of such stacks' channels, HSE06 gave a value for 43, and was 0.13 eV off on average (7% of the gap). That missed our marks, but beat predicting no change between like cases. Against 24 measured levels of transition metals placed likewise, HSE06 was 0.18 eV off on average (13% of the gap). That passed our check. Against 9 measured levels in insulators, which are less surely assigned, HSE06 gave a value for 7, and was 0.54 eV off on average (8% of the insulator's calculated gap), mostly too low. That missed our marks, but beat predicting no change between like cases. Against 36 measured valence offsets at insulators, HSE06 was 0.73 eV off on average (36% of their size), mostly too low. That missed our marks, but beat predicting no change between like cases. HSE06's isotropic hyperfine couplings were a median of 22% from 9 measured ones. That missed our marks, but beat predicting no change between like cases. For SiO₂ on Si₃N₄, the HSE06 barrier for holes from amorphous Si₃N₄ into amorphous SiO₂, as a mean over its interfaces, is 0.28 eV (11%) under one laboratory's measurement. At the nitride's K centre (a dangling bond on Si with three N behind it), HSE06 had the neutral's spin on that Si, as measured, at 6 of 6 sites, and the measured negative U at 2 of 6 sites (with no value at 1). The mean of its two levels was 1.22 eV too low (27% of the gap). This is no independent check. "], "members": [{"member": "As in place of the Si", "note": "At mid-gap HSE06 has the charge +1 when bare, and 0 with the passivant. Bare: In r²SCAN charge 0 lies 0.72 eV lower, by its relaxation alone, once the defect has moved to a site nearby, which isn't counted here.", "HSE06": 2.77, "HISS": 3.0, "r²SCAN": 2.58}, {"member": "B in place of the Si", "note": "At mid-gap HSE06 has the charge +1 when bare, and 0 with the passivant. Bare: In r²SCAN charge 0 lies 0.72 eV lower, by its relaxation alone, once the defect has moved to a site nearby, which isn't counted here. ", "HSE06": -0.72, "HISS": -0.58, "r²SCAN": -0.88}, {"member": "Br", "note": "At mid-gap HSE06 has the charge +1 when bare, and 0 with the passivant. The stack was built round an H atom at this site, so a larger passivant may have less room than one that was there as the insulator grew. In HSE06's charge +2 the passivant has left the defect's own atoms, and bonds to N65. Bare: In r²SCAN charge 0 lies 0.72 eV lower, by its relaxation alone, once the defect has moved to a site nearby, which isn't counted here. With the passivant: In HSE06's charge +2 every held start rebonded, so that the defect left the site at which it was made, or spread into the glass. A level to a charge that stayed includes that rearrangement, which needn't be undone when the carrier returns. With the passivant: In r²SCAN charge +2 is the lowest in part of the gap, by its relaxation alone, once the defect has moved to a site nearby, which isn't counted here. With the passivant: In HSE06's charge +2 the defect's rebonding has left Si163 short of a bond, about 3 Å away and 5.4 Å into the amorphous Si₃N₄ from interface 1, Si₃N₄ under SiO₂. A carrier on such an atom counts as staying at the defect, but the place given and the model of the images don't follow it there. ", "HSE06": -0.03, "HISS": -0.09, "r²SCAN": -0.48}, {"member": "Cl", "note": "At mid-gap HSE06 has the charge +1 when bare, and 0 with the passivant. The stack was built round an H atom at this site, so a larger passivant may have less room than one that was there as the insulator grew. In HSE06's charge +2 the passivant has left the defect's own atoms, and bonds to N65. Bare: In r²SCAN charge 0 lies 0.72 eV lower, by its relaxation alone, once the defect has moved to a site nearby, which isn't counted here. With the passivant: In HSE06's charge +2 every held start rebonded, so that the defect left the site at which it was made, or spread into the glass. A level to a charge that stayed includes that rearrangement, which needn't be undone when the carrier returns.", "HSE06": -0.84, "HISS": -0.93, "r²SCAN": -1.3}, {"member": "H", "note": "At mid-gap HSE06 has the charge +1 when bare, and 0 with the passivant. Bare: In r²SCAN charge 0 lies 0.72 eV lower, by its relaxation alone, once the defect has moved to a site nearby, which isn't counted here.", "HSE06": -0.08, "HISS": -0.09, "r²SCAN": -0.32}, {"member": "P in place of the Si", "note": "At mid-gap HSE06 has the charge +1 when bare, and 0 with the passivant. Bare: In r²SCAN charge 0 lies 0.72 eV lower, by its relaxation alone, once the defect has moved to a site nearby, which isn't counted here.", "HSE06": 1.98, "HISS": 2.16, "r²SCAN": 1.86}, {"member": "S", "note": "At mid-gap HSE06 has the charge +1 when bare, and +1 with the passivant. The stack was built round an H atom at this site, so a larger passivant may have less room than one that was there as the insulator grew. In HSE06 the passivant isn't only a cap, as it also bonds to other atoms: in charge +2 and 0, N65; in charge +1 and −1, N65 and Si163; in charge −2, Si163; in charge −3, Si163 and Si185. Such a charge's energies aren't those of one bond. In HSE06's charge +4 the passivant has left the defect's own atoms, and bonds to N9 and N65. In HSE06's charge +3 the passivant has left the defect's own atoms, and bonds to N9 and N65. Bare: In r²SCAN charge 0 lies 0.72 eV lower, by its relaxation alone, once the defect has moved to a site nearby, which isn't counted here. With the passivant: In HSE06's charge +4 and +3 every held start rebonded, so that the defect left the site at which it was made, or spread into the glass. A level to a charge that stayed includes that rearrangement, which needn't be undone when the carrier returns. With the passivant: In HSE06's charge +4 the defect's rebonding has left Si123 short of a bond, about 4 Å away and 0.8 Å into the amorphous Si₃N₄ from interface 2, Si₃N₄ under SiO₂. In HSE06's charge +4, +3, +2 and 0 the defect's rebonding has left Si163 short of a bond, about 4 Å away and 5.0 Å into the amorphous Si₃N₄ from interface 1, Si₃N₄ under SiO₂. In charge 0 an unpaired electron is centred there. A carrier on such an atom counts as staying at the defect, but the place given and the model of the images don't follow it there. ", "HSE06": 0.72, "HISS": 0.62}, {"member": "Sb in place of the Si", "note": "At mid-gap HSE06 has the charge +1 when bare, and 0 with the passivant. Bare: In r²SCAN charge 0 lies 0.72 eV lower, by its relaxation alone, once the defect has moved to a site nearby, which isn't counted here. With the passivant: In HSE06's charge −2 every held start rebonded, so that the defect left the site at which it was made, or spread into the glass. A level to a charge that stayed includes that rearrangement, which needn't be undone when the carrier returns.", "HSE06": 3.18, "HISS": 3.45, "r²SCAN": 2.85}], "agreement": {"margin": 0.05, "all methods": {"on_each_member's_sign": {"agree": 7, "disagree": 0, "too_close_to_tell": 1}, "on_each_pair's_order": {"agree": 27, "disagree": 0, "too_close_to_tell": 1}}, "HISS against HSE06": {"on_each_member's_sign": {"agree": 7, "disagree": 0, "too_close_to_tell": 1}, "on_each_pair's_order": {"agree": 27, "disagree": 0, "too_close_to_tell": 1}, "mean_difference": 0.07, "mean_absolute_difference_as_percent_of_the_mean_size": 10.5, "mean_absolute_difference_in_changes_between_members_as_percent_of_their_mean_size": 9.6}, "r²SCAN against HSE06": {"on_each_member's_sign": {"agree": 6, "disagree": 0, "too_close_to_tell": 1}, "on_each_pair's_order": {"agree": 20, "disagree": 0, "too_close_to_tell": 1}, "mean_difference": -0.279, "mean_absolute_difference_as_percent_of_the_mean_size": 20.3, "mean_absolute_difference_in_changes_between_members_as_percent_of_their_mean_size": 8.2}}}, {"quantity": "the level +2/+1 with the passivant, in eV over the valence edge of amorphous Si₃N₄", "methods_and_checks": ["Plane-wave PAW DFT, with waves that fade out about a cutoff of 510 eV and end at 561, the one k-point (¼, ¼, ¼) and 0.01 eV of Gaussian smearing. The meta-GGA r²SCAN and the screened hybrid HSE06 each relaxed all the atoms, at a fixed lattice. The learned potential PET-MAD proposed the forms. Each defect is in its lowest held charge, and a group such as OH is whole unless a note says otherwise. A layer's band edges are calculated apart, in the same functional on a k-mesh, and lined up by the potential at its inner atoms. They are the bulk material's, and lack a thin layer's confinement, though a monolayer's are those of the lone sheet. A crystal's have r²SCAN's shift from spin–orbit coupling, which nothing else has, and a glass's lie in the tails of its bands. Against 10 measured activation energies of H₂'s reaction with dangling bonds and of the H's loss, with zero-point terms, HSE06 was 0.35 eV off on average (16% of their size). That missed our marks, but beat predicting no change between like cases. The others' mean misses were: HISS 0.36 eV (17%), r²SCAN 0.39 eV (18%). At the Si and Ge of a channel, its barriers counted from H₂ in the gas were on average 0.33 eV too low (21%), and its energies to free an H atom 0.48 eV too high (18%). Some of the measured barriers count from H₂ dissolved in the oxide, which could move that first error by 0.1 eV (6%) either way. Those are all in Si, SiGe, SiC or SiO₂, and no other material's, passivant's or step's energy was checked. r²SCAN's anharmonic X–H stretches were on average 2.6% from 12 measured ones, some of them on free surfaces. That failed our check, as it did no better between like cases than predicting no change. Against 10 measured levels of dangling bonds at Si and SiC under SiO₂, HSE06 was 0.58 eV off on average (28% of the gap). That failed our check, as it did no better between like cases than predicting no change. On Si its +1/0 levels were on average 0.31 eV too low (28%), and its 0/−1 levels 0.13 eV too high (12%). On SiC those of a C adatom over a second-layer C, which may not be the measured centre, were 2.01 eV too high (62%). Against 46 measured levels of main-group defects in bulk crystals, placed in the middle of such stacks' channels, HSE06 gave a value for 43, and was 0.13 eV off on average (7% of the gap). That missed our marks, but beat predicting no change between like cases. Against 24 measured levels of transition metals placed likewise, HSE06 was 0.18 eV off on average (13% of the gap). That passed our check. Against 9 measured levels in insulators, which are less surely assigned, HSE06 gave a value for 7, and was 0.54 eV off on average (8% of the insulator's calculated gap), mostly too low. That missed our marks, but beat predicting no change between like cases. Against 36 measured valence offsets at insulators, HSE06 was 0.73 eV off on average (36% of their size), mostly too low. That missed our marks, but beat predicting no change between like cases. HSE06's isotropic hyperfine couplings were a median of 22% from 9 measured ones. That missed our marks, but beat predicting no change between like cases. For SiO₂ on Si₃N₄, the HSE06 barrier for holes from amorphous Si₃N₄ into amorphous SiO₂, as a mean over its interfaces, is 0.28 eV (11%) under one laboratory's measurement. At the nitride's K centre (a dangling bond on Si with three N behind it), HSE06 had the neutral's spin on that Si, as measured, at 6 of 6 sites, and the measured negative U at 2 of 6 sites (with no value at 1). The mean of its two levels was 1.22 eV too low (27% of the gap). This is no independent check. "], "members": [{"member": "As in place of the Si", "note": "In HSE06 these two charges are never the lowest together. Bare: In r²SCAN charge 0 lies 0.72 eV lower, by its relaxation alone, once the defect has moved to a site nearby, which isn't counted here.", "HSE06": 0.87, "HISS": 1.39, "TASK": 0.21, "r²SCAN": -0.02}, {"member": "Br", "note": "In HSE06 these two charges are never the lowest together. The stack was built round an H atom at this site, so a larger passivant may have less room than one that was there as the insulator grew. In HSE06's charge +2 the passivant has left the defect's own atoms, and bonds to N65. Bare: In r²SCAN charge 0 lies 0.72 eV lower, by its relaxation alone, once the defect has moved to a site nearby, which isn't counted here. With the passivant: In HSE06's charge +2 every held start rebonded, so that the defect left the site at which it was made, or spread into the glass. A level to a charge that stayed includes that rearrangement, which needn't be undone when the carrier returns. With the passivant: In r²SCAN charge +2 is the lowest in part of the gap, by its relaxation alone, once the defect has moved to a site nearby, which isn't counted here. With the passivant: In HSE06's charge +2 the defect's rebonding has left Si163 short of a bond, about 3 Å away and 5.4 Å into the amorphous Si₃N₄ from interface 1, Si₃N₄ under SiO₂. A carrier on such an atom counts as staying at the defect, but the place given and the model of the images don't follow it there. ", "HSE06": 1.24, "HISS": 1.77, "TASK": 0.64}, {"member": "Cl", "note": "In HSE06 these two charges are never the lowest together. The stack was built round an H atom at this site, so a larger passivant may have less room than one that was there as the insulator grew. In HSE06's charge +2 the passivant has left the defect's own atoms, and bonds to N65. Bare: In r²SCAN charge 0 lies 0.72 eV lower, by its relaxation alone, once the defect has moved to a site nearby, which isn't counted here. With the passivant: In HSE06's charge +2 every held start rebonded, so that the defect left the site at which it was made, or spread into the glass. A level to a charge that stayed includes that rearrangement, which needn't be undone when the carrier returns.", "HSE06": 0.94, "HISS": 1.42, "TASK": 0.21}, {"member": "P in place of the Si", "note": "In HSE06 these two charges are never the lowest together. Bare: In r²SCAN charge 0 lies 0.72 eV lower, by its relaxation alone, once the defect has moved to a site nearby, which isn't counted here.", "HSE06": 2.08, "HISS": 2.53, "TASK": 1.56, "r²SCAN": 1.31}, {"member": "S", "note": "In HSE06 these two charges are never the lowest together. The stack was built round an H atom at this site, so a larger passivant may have less room than one that was there as the insulator grew. In HSE06 the passivant isn't only a cap, as it also bonds to other atoms: in charge +2 and 0, N65; in charge +1 and −1, N65 and Si163; in charge −2, Si163; in charge −3, Si163 and Si185. Such a charge's energies aren't those of one bond. In HSE06's charge +4 the passivant has left the defect's own atoms, and bonds to N9 and N65. In HSE06's charge +3 the passivant has left the defect's own atoms, and bonds to N9 and N65. Bare: In r²SCAN charge 0 lies 0.72 eV lower, by its relaxation alone, once the defect has moved to a site nearby, which isn't counted here. With the passivant: In HSE06's charge +4 and +3 every held start rebonded, so that the defect left the site at which it was made, or spread into the glass. A level to a charge that stayed includes that rearrangement, which needn't be undone when the carrier returns. With the passivant: In HSE06's charge +4 the defect's rebonding has left Si123 short of a bond, about 4 Å away and 0.8 Å into the amorphous Si₃N₄ from interface 2, Si₃N₄ under SiO₂. In HSE06's charge +4, +3, +2 and 0 the defect's rebonding has left Si163 short of a bond, about 4 Å away and 5.0 Å into the amorphous Si₃N₄ from interface 1, Si₃N₄ under SiO₂. In charge 0 an unpaired electron is centred there. A carrier on such an atom counts as staying at the defect, but the place given and the model of the images don't follow it there. ", "HSE06": -0.25, "HISS": 0.12, "TASK": -0.76, "r²SCAN": -0.72}], "agreement": {"margin": 0.05, "HISS against HSE06": {"on_each_member's_sign": {"agree": 4, "disagree": 1}, "on_each_pair's_order": {"agree": 9, "disagree": 0, "too_close_to_tell": 1}, "mean_difference": 0.47, "mean_absolute_difference_as_percent_of_the_mean_size": 43.7, "mean_absolute_difference_in_changes_between_members_as_percent_of_their_mean_size": 7.8}, "TASK against HSE06": {"on_each_member's_sign": {"agree": 5, "disagree": 0}, "on_each_pair's_order": {"agree": 9, "disagree": 0, "too_close_to_tell": 1}, "mean_difference": -0.604, "mean_absolute_difference_as_percent_of_the_mean_size": 56.1, "mean_absolute_difference_in_changes_between_members_as_percent_of_their_mean_size": 11.5}, "r²SCAN against HSE06": {"on_each_member's_sign": {"agree": 2, "disagree": 0, "too_close_to_tell": 1}, "on_each_pair's_order": {"agree": 3, "disagree": 0}, "mean_difference": -0.71, "mean_absolute_difference_as_percent_of_the_mean_size": 66.6, "mean_absolute_difference_in_changes_between_members_as_percent_of_their_mean_size": 18.0}}}, {"quantity": "the level +2/0 with the passivant, in eV over the valence edge of amorphous Si₃N₄", "methods_and_checks": ["Plane-wave PAW DFT, with waves that fade out about a cutoff of 510 eV and end at 561, the one k-point (¼, ¼, ¼) and 0.01 eV of Gaussian smearing. The meta-GGA r²SCAN and the screened hybrid HSE06 each relaxed all the atoms, at a fixed lattice. The learned potential PET-MAD proposed the forms. Each defect is in its lowest held charge, and a group such as OH is whole unless a note says otherwise. A layer's band edges are calculated apart, in the same functional on a k-mesh, and lined up by the potential at its inner atoms. They are the bulk material's, and lack a thin layer's confinement, though a monolayer's are those of the lone sheet. A crystal's have r²SCAN's shift from spin–orbit coupling, which nothing else has, and a glass's lie in the tails of its bands. Against 10 measured activation energies of H₂'s reaction with dangling bonds and of the H's loss, with zero-point terms, HSE06 was 0.35 eV off on average (16% of their size). That missed our marks, but beat predicting no change between like cases. The others' mean misses were: HISS 0.36 eV (17%), r²SCAN 0.39 eV (18%). At the Si and Ge of a channel, its barriers counted from H₂ in the gas were on average 0.33 eV too low (21%), and its energies to free an H atom 0.48 eV too high (18%). Some of the measured barriers count from H₂ dissolved in the oxide, which could move that first error by 0.1 eV (6%) either way. Those are all in Si, SiGe, SiC or SiO₂, and no other material's, passivant's or step's energy was checked. r²SCAN's anharmonic X–H stretches were on average 2.6% from 12 measured ones, some of them on free surfaces. That failed our check, as it did no better between like cases than predicting no change. Against 10 measured levels of dangling bonds at Si and SiC under SiO₂, HSE06 was 0.58 eV off on average (28% of the gap). That failed our check, as it did no better between like cases than predicting no change. On Si its +1/0 levels were on average 0.31 eV too low (28%), and its 0/−1 levels 0.13 eV too high (12%). On SiC those of a C adatom over a second-layer C, which may not be the measured centre, were 2.01 eV too high (62%). Against 46 measured levels of main-group defects in bulk crystals, placed in the middle of such stacks' channels, HSE06 gave a value for 43, and was 0.13 eV off on average (7% of the gap). That missed our marks, but beat predicting no change between like cases. Against 24 measured levels of transition metals placed likewise, HSE06 was 0.18 eV off on average (13% of the gap). That passed our check. Against 9 measured levels in insulators, which are less surely assigned, HSE06 gave a value for 7, and was 0.54 eV off on average (8% of the insulator's calculated gap), mostly too low. That missed our marks, but beat predicting no change between like cases. Against 36 measured valence offsets at insulators, HSE06 was 0.73 eV off on average (36% of their size), mostly too low. That missed our marks, but beat predicting no change between like cases. HSE06's isotropic hyperfine couplings were a median of 22% from 9 measured ones. That missed our marks, but beat predicting no change between like cases. For SiO₂ on Si₃N₄, the HSE06 barrier for holes from amorphous Si₃N₄ into amorphous SiO₂, as a mean over its interfaces, is 0.28 eV (11%) under one laboratory's measurement. At the nitride's K centre (a dangling bond on Si with three N behind it), HSE06 had the neutral's spin on that Si, as measured, at 6 of 6 sites, and the measured negative U at 2 of 6 sites (with no value at 1). The mean of its two levels was 1.22 eV too low (27% of the gap). This is no independent check. "], "members": [{"member": "As in place of the Si", "note": "Bare: In r²SCAN charge 0 lies 0.72 eV lower, by its relaxation alone, once the defect has moved to a site nearby, which isn't counted here.", "HSE06": 0.51, "HISS": 0.97, "TASK": -0.05, "r²SCAN": -0.17}, {"member": "Br", "note": "The stack was built round an H atom at this site, so a larger passivant may have less room than one that was there as the insulator grew. In HSE06's charge +2 the passivant has left the defect's own atoms, and bonds to N65. Bare: In r²SCAN charge 0 lies 0.72 eV lower, by its relaxation alone, once the defect has moved to a site nearby, which isn't counted here. With the passivant: In HSE06's charge +2 every held start rebonded, so that the defect left the site at which it was made, or spread into the glass. A level to a charge that stayed includes that rearrangement, which needn't be undone when the carrier returns. With the passivant: In r²SCAN charge +2 is the lowest in part of the gap, by its relaxation alone, once the defect has moved to a site nearby, which isn't counted here. With the passivant: In HSE06's charge +2 the defect's rebonding has left Si163 short of a bond, about 3 Å away and 5.4 Å into the amorphous Si₃N₄ from interface 1, Si₃N₄ under SiO₂. A carrier on such an atom counts as staying at the defect, but the place given and the model of the images don't follow it there. ", "HSE06": 0.83, "HISS": 1.26, "TASK": 0.24}, {"member": "Cl", "note": "The stack was built round an H atom at this site, so a larger passivant may have less room than one that was there as the insulator grew. In HSE06's charge +2 the passivant has left the defect's own atoms, and bonds to N65. Bare: In r²SCAN charge 0 lies 0.72 eV lower, by its relaxation alone, once the defect has moved to a site nearby, which isn't counted here. With the passivant: In HSE06's charge +2 every held start rebonded, so that the defect left the site at which it was made, or spread into the glass. A level to a charge that stayed includes that rearrangement, which needn't be undone when the carrier returns.", "HSE06": 0.59, "HISS": 1.01, "TASK": -0.06}, {"member": "P in place of the Si", "note": "Bare: In r²SCAN charge 0 lies 0.72 eV lower, by its relaxation alone, once the defect has moved to a site nearby, which isn't counted here.", "HSE06": 1.62, "HISS": 2.11, "TASK": 1.2, "r²SCAN": 0.97}], "agreement": {"margin": 0.05, "HISS against HSE06": {"on_each_member's_sign": {"agree": 4, "disagree": 0}, "on_each_pair's_order": {"agree": 5, "disagree": 0, "too_close_to_tell": 1}, "mean_difference": 0.45, "mean_absolute_difference_as_percent_of_the_mean_size": 50.7, "mean_absolute_difference_in_changes_between_members_as_percent_of_their_mean_size": 6.7}, "TASK against HSE06": {"on_each_member's_sign": {"agree": 2, "disagree": 1, "too_close_to_tell": 1}, "on_each_pair's_order": {"agree": 5, "disagree": 0, "too_close_to_tell": 1}, "mean_difference": -0.555, "mean_absolute_difference_as_percent_of_the_mean_size": 62.5, "mean_absolute_difference_in_changes_between_members_as_percent_of_their_mean_size": 20.2}, "r²SCAN against HSE06": {"on_each_member's_sign": {"agree": 1, "disagree": 1}, "on_each_pair's_order": {"agree": 1, "disagree": 0}, "mean_difference": -0.665, "mean_absolute_difference_as_percent_of_the_mean_size": 62.4, "mean_absolute_difference_in_changes_between_members_as_percent_of_their_mean_size": 2.7}}}, {"quantity": "the level +1/0 with the passivant, in eV over the valence edge of amorphous Si₃N₄", "methods_and_checks": ["Plane-wave PAW DFT, with waves that fade out about a cutoff of 510 eV and end at 561, the one k-point (¼, ¼, ¼) and 0.01 eV of Gaussian smearing. The meta-GGA r²SCAN and the screened hybrid HSE06 each relaxed all the atoms, at a fixed lattice. The learned potential PET-MAD proposed the forms. Each defect is in its lowest held charge, and a group such as OH is whole unless a note says otherwise. A layer's band edges are calculated apart, in the same functional on a k-mesh, and lined up by the potential at its inner atoms. They are the bulk material's, and lack a thin layer's confinement, though a monolayer's are those of the lone sheet. A crystal's have r²SCAN's shift from spin–orbit coupling, which nothing else has, and a glass's lie in the tails of its bands. Against 10 measured activation energies of H₂'s reaction with dangling bonds and of the H's loss, with zero-point terms, HSE06 was 0.35 eV off on average (16% of their size). That missed our marks, but beat predicting no change between like cases. The others' mean misses were: HISS 0.36 eV (17%), r²SCAN 0.39 eV (18%). At the Si and Ge of a channel, its barriers counted from H₂ in the gas were on average 0.33 eV too low (21%), and its energies to free an H atom 0.48 eV too high (18%). Some of the measured barriers count from H₂ dissolved in the oxide, which could move that first error by 0.1 eV (6%) either way. Those are all in Si, SiGe, SiC or SiO₂, and no other material's, passivant's or step's energy was checked. r²SCAN's anharmonic X–H stretches were on average 2.6% from 12 measured ones, some of them on free surfaces. That failed our check, as it did no better between like cases than predicting no change. Against 10 measured levels of dangling bonds at Si and SiC under SiO₂, HSE06 was 0.58 eV off on average (28% of the gap). That failed our check, as it did no better between like cases than predicting no change. On Si its +1/0 levels were on average 0.31 eV too low (28%), and its 0/−1 levels 0.13 eV too high (12%). On SiC those of a C adatom over a second-layer C, which may not be the measured centre, were 2.01 eV too high (62%). Against 46 measured levels of main-group defects in bulk crystals, placed in the middle of such stacks' channels, HSE06 gave a value for 43, and was 0.13 eV off on average (7% of the gap). That missed our marks, but beat predicting no change between like cases. Against 24 measured levels of transition metals placed likewise, HSE06 was 0.18 eV off on average (13% of the gap). That passed our check. Against 9 measured levels in insulators, which are less surely assigned, HSE06 gave a value for 7, and was 0.54 eV off on average (8% of the insulator's calculated gap), mostly too low. That missed our marks, but beat predicting no change between like cases. Against 36 measured valence offsets at insulators, HSE06 was 0.73 eV off on average (36% of their size), mostly too low. That missed our marks, but beat predicting no change between like cases. HSE06's isotropic hyperfine couplings were a median of 22% from 9 measured ones. That missed our marks, but beat predicting no change between like cases. For SiO₂ on Si₃N₄, the HSE06 barrier for holes from amorphous Si₃N₄ into amorphous SiO₂, as a mean over its interfaces, is 0.28 eV (11%) under one laboratory's measurement. At the nitride's K centre (a dangling bond on Si with three N behind it), HSE06 had the neutral's spin on that Si, as measured, at 6 of 6 sites, and the measured negative U at 2 of 6 sites (with no value at 1). The mean of its two levels was 1.22 eV too low (27% of the gap). This is no independent check. "], "members": [{"member": "As in place of the Si", "note": "In HSE06 these two charges are never the lowest together. Bare: In r²SCAN charge 0 lies 0.72 eV lower, by its relaxation alone, once the defect has moved to a site nearby, which isn't counted here.", "HSE06": 0.16, "HISS": 0.55, "TASK": -0.3, "r²SCAN": -0.33}, {"member": "Br", "note": "In HSE06 these two charges are never the lowest together. The stack was built round an H atom at this site, so a larger passivant may have less room than one that was there as the insulator grew. In HSE06's charge +2 the passivant has left the defect's own atoms, and bonds to N65. Bare: In r²SCAN charge 0 lies 0.72 eV lower, by its relaxation alone, once the defect has moved to a site nearby, which isn't counted here. With the passivant: In HSE06's charge +2 every held start rebonded, so that the defect left the site at which it was made, or spread into the glass. A level to a charge that stayed includes that rearrangement, which needn't be undone when the carrier returns. With the passivant: In r²SCAN charge +2 is the lowest in part of the gap, by its relaxation alone, once the defect has moved to a site nearby, which isn't counted here. With the passivant: In HSE06's charge +2 the defect's rebonding has left Si163 short of a bond, about 3 Å away and 5.4 Å into the amorphous Si₃N₄ from interface 1, Si₃N₄ under SiO₂. A carrier on such an atom counts as staying at the defect, but the place given and the model of the images don't follow it there. ", "HSE06": 0.41, "HISS": 0.76, "TASK": -0.17, "r²SCAN": -0.08}, {"member": "Cl", "note": "In HSE06 these two charges are never the lowest together. The stack was built round an H atom at this site, so a larger passivant may have less room than one that was there as the insulator grew. In HSE06's charge +2 the passivant has left the defect's own atoms, and bonds to N65. Bare: In r²SCAN charge 0 lies 0.72 eV lower, by its relaxation alone, once the defect has moved to a site nearby, which isn't counted here. With the passivant: In HSE06's charge +2 every held start rebonded, so that the defect left the site at which it was made, or spread into the glass. A level to a charge that stayed includes that rearrangement, which needn't be undone when the carrier returns.", "HSE06": 0.23, "HISS": 0.6, "TASK": -0.32, "r²SCAN": -0.22}, {"member": "P in place of the Si", "note": "In HSE06 these two charges are never the lowest together. Bare: In r²SCAN charge 0 lies 0.72 eV lower, by its relaxation alone, once the defect has moved to a site nearby, which isn't counted here.", "HSE06": 1.17, "HISS": 1.69, "TASK": 0.84, "r²SCAN": 0.63}, {"member": "S", "note": "In HSE06 these two charges are never the lowest together. The stack was built round an H atom at this site, so a larger passivant may have less room than one that was there as the insulator grew. In HSE06 the passivant isn't only a cap, as it also bonds to other atoms: in charge +2 and 0, N65; in charge +1 and −1, N65 and Si163; in charge −2, Si163; in charge −3, Si163 and Si185. Such a charge's energies aren't those of one bond. In HSE06's charge +4 the passivant has left the defect's own atoms, and bonds to N9 and N65. In HSE06's charge +3 the passivant has left the defect's own atoms, and bonds to N9 and N65. Bare: In r²SCAN charge 0 lies 0.72 eV lower, by its relaxation alone, once the defect has moved to a site nearby, which isn't counted here. With the passivant: In HSE06's charge +4 and +3 every held start rebonded, so that the defect left the site at which it was made, or spread into the glass. A level to a charge that stayed includes that rearrangement, which needn't be undone when the carrier returns. With the passivant: In HSE06's charge +4 the defect's rebonding has left Si123 short of a bond, about 4 Å away and 0.8 Å into the amorphous Si₃N₄ from interface 2, Si₃N₄ under SiO₂. In HSE06's charge +4, +3, +2 and 0 the defect's rebonding has left Si163 short of a bond, about 4 Å away and 5.0 Å into the amorphous Si₃N₄ from interface 1, Si₃N₄ under SiO₂. In charge 0 an unpaired electron is centred there. A carrier on such an atom counts as staying at the defect, but the place given and the model of the images don't follow it there. ", "HSE06": 2.63, "HISS": 3.12, "TASK": 2.11, "r²SCAN": 1.9}, {"member": "Sb in place of the Si", "note": "Bare: In r²SCAN charge 0 lies 0.72 eV lower, by its relaxation alone, once the defect has moved to a site nearby, which isn't counted here. With the passivant: In HSE06's charge −2 every held start rebonded, so that the defect left the site at which it was made, or spread into the glass. A level to a charge that stayed includes that rearrangement, which needn't be undone when the carrier returns.", "HSE06": 0.16, "HISS": 0.5, "TASK": -0.32, "r²SCAN": -0.3}], "agreement": {"margin": 0.05, "HISS against HSE06": {"on_each_member's_sign": {"agree": 6, "disagree": 0}, "on_each_pair's_order": {"agree": 13, "disagree": 0, "too_close_to_tell": 2}, "mean_difference": 0.41, "mean_absolute_difference_as_percent_of_the_mean_size": 51.7, "mean_absolute_difference_in_changes_between_members_as_percent_of_their_mean_size": 8.6}, "TASK against HSE06": {"on_each_member's_sign": {"agree": 2, "disagree": 4}, "on_each_pair's_order": {"agree": 12, "disagree": 0, "too_close_to_tell": 3}, "mean_difference": -0.487, "mean_absolute_difference_as_percent_of_the_mean_size": 61.3, "mean_absolute_difference_in_changes_between_members_as_percent_of_their_mean_size": 10.0}, "r²SCAN against HSE06": {"on_each_member's_sign": {"agree": 2, "disagree": 4}, "on_each_pair's_order": {"agree": 14, "disagree": 0, "too_close_to_tell": 1}, "mean_difference": -0.527, "mean_absolute_difference_as_percent_of_the_mean_size": 66.4, "mean_absolute_difference_in_changes_between_members_as_percent_of_their_mean_size": 10.5}}}, {"quantity": "the level 0/−1 with the passivant, in eV over the valence edge of amorphous Si₃N₄", "methods_and_checks": ["Plane-wave PAW DFT, with waves that fade out about a cutoff of 510 eV and end at 561, the one k-point (¼, ¼, ¼) and 0.01 eV of Gaussian smearing. The meta-GGA r²SCAN and the screened hybrid HSE06 each relaxed all the atoms, at a fixed lattice. The learned potential PET-MAD proposed the forms. Each defect is in its lowest held charge, and a group such as OH is whole unless a note says otherwise. A layer's band edges are calculated apart, in the same functional on a k-mesh, and lined up by the potential at its inner atoms. They are the bulk material's, and lack a thin layer's confinement, though a monolayer's are those of the lone sheet. A crystal's have r²SCAN's shift from spin–orbit coupling, which nothing else has, and a glass's lie in the tails of its bands. Against 10 measured activation energies of H₂'s reaction with dangling bonds and of the H's loss, with zero-point terms, HSE06 was 0.35 eV off on average (16% of their size). That missed our marks, but beat predicting no change between like cases. The others' mean misses were: HISS 0.36 eV (17%), r²SCAN 0.39 eV (18%). At the Si and Ge of a channel, its barriers counted from H₂ in the gas were on average 0.33 eV too low (21%), and its energies to free an H atom 0.48 eV too high (18%). Some of the measured barriers count from H₂ dissolved in the oxide, which could move that first error by 0.1 eV (6%) either way. Those are all in Si, SiGe, SiC or SiO₂, and no other material's, passivant's or step's energy was checked. r²SCAN's anharmonic X–H stretches were on average 2.6% from 12 measured ones, some of them on free surfaces. That failed our check, as it did no better between like cases than predicting no change. Against 10 measured levels of dangling bonds at Si and SiC under SiO₂, HSE06 was 0.58 eV off on average (28% of the gap). That failed our check, as it did no better between like cases than predicting no change. On Si its +1/0 levels were on average 0.31 eV too low (28%), and its 0/−1 levels 0.13 eV too high (12%). On SiC those of a C adatom over a second-layer C, which may not be the measured centre, were 2.01 eV too high (62%). Against 46 measured levels of main-group defects in bulk crystals, placed in the middle of such stacks' channels, HSE06 gave a value for 43, and was 0.13 eV off on average (7% of the gap). That missed our marks, but beat predicting no change between like cases. Against 24 measured levels of transition metals placed likewise, HSE06 was 0.18 eV off on average (13% of the gap). That passed our check. Against 9 measured levels in insulators, which are less surely assigned, HSE06 gave a value for 7, and was 0.54 eV off on average (8% of the insulator's calculated gap), mostly too low. That missed our marks, but beat predicting no change between like cases. Against 36 measured valence offsets at insulators, HSE06 was 0.73 eV off on average (36% of their size), mostly too low. That missed our marks, but beat predicting no change between like cases. HSE06's isotropic hyperfine couplings were a median of 22% from 9 measured ones. That missed our marks, but beat predicting no change between like cases. For SiO₂ on Si₃N₄, the HSE06 barrier for holes from amorphous Si₃N₄ into amorphous SiO₂, as a mean over its interfaces, is 0.28 eV (11%) under one laboratory's measurement. At the nitride's K centre (a dangling bond on Si with three N behind it), HSE06 had the neutral's spin on that Si, as measured, at 6 of 6 sites, and the measured negative U at 2 of 6 sites (with no value at 1). The mean of its two levels was 1.22 eV too low (27% of the gap). This is no independent check. "], "members": [{"member": "As in place of the Si", "note": "In HSE06 these two charges are never the lowest together. Bare: In r²SCAN charge 0 lies 0.72 eV lower, by its relaxation alone, once the defect has moved to a site nearby, which isn't counted here.", "HSE06": 3.17, "HISS": 3.74, "TASK": 2.58, "r²SCAN": 2.4}, {"member": "P in place of the Si", "note": "In HSE06 these two charges are never the lowest together. Bare: In r²SCAN charge 0 lies 0.72 eV lower, by its relaxation alone, once the defect has moved to a site nearby, which isn't counted here.", "HSE06": 3.63, "HISS": 4.23, "TASK": 3.06, "r²SCAN": 2.82}, {"member": "Sb in place of the Si", "note": "In HSE06 these two charges are never the lowest together. Bare: In r²SCAN charge 0 lies 0.72 eV lower, by its relaxation alone, once the defect has moved to a site nearby, which isn't counted here. With the passivant: In HSE06's charge −2 every held start rebonded, so that the defect left the site at which it was made, or spread into the glass. A level to a charge that stayed includes that rearrangement, which needn't be undone when the carrier returns.", "HSE06": 3.03, "HISS": 3.61, "TASK": 2.52, "r²SCAN": 2.32}], "agreement": {"margin": 0.05, "HISS against HSE06": {"on_each_member's_sign": {"agree": 3, "disagree": 0}, "on_each_pair's_order": {"agree": 3, "disagree": 0}, "mean_difference": 0.583, "mean_absolute_difference_as_percent_of_the_mean_size": 17.8, "mean_absolute_difference_in_changes_between_members_as_percent_of_their_mean_size": 5.0}, "TASK against HSE06": {"on_each_member's_sign": {"agree": 3, "disagree": 0}, "on_each_pair's_order": {"agree": 3, "disagree": 0}, "mean_difference": -0.557, "mean_absolute_difference_as_percent_of_the_mean_size": 17.0, "mean_absolute_difference_in_changes_between_members_as_percent_of_their_mean_size": 13.3}, "r²SCAN against HSE06": {"on_each_member's_sign": {"agree": 3, "disagree": 0}, "on_each_pair's_order": {"agree": 3, "disagree": 0}, "mean_difference": -0.763, "mean_absolute_difference_as_percent_of_the_mean_size": 23.3, "mean_absolute_difference_in_changes_between_members_as_percent_of_their_mean_size": 16.7}}}, {"quantity": "the level 0/−2 with the passivant, in eV over the valence edge of amorphous Si₃N₄", "methods_and_checks": ["Plane-wave PAW DFT, with waves that fade out about a cutoff of 510 eV and end at 561, the one k-point (¼, ¼, ¼) and 0.01 eV of Gaussian smearing. The meta-GGA r²SCAN and the screened hybrid HSE06 each relaxed all the atoms, at a fixed lattice. The learned potential PET-MAD proposed the forms. Each defect is in its lowest held charge, and a group such as OH is whole unless a note says otherwise. A layer's band edges are calculated apart, in the same functional on a k-mesh, and lined up by the potential at its inner atoms. They are the bulk material's, and lack a thin layer's confinement, though a monolayer's are those of the lone sheet. A crystal's have r²SCAN's shift from spin–orbit coupling, which nothing else has, and a glass's lie in the tails of its bands. Against 10 measured activation energies of H₂'s reaction with dangling bonds and of the H's loss, with zero-point terms, HSE06 was 0.35 eV off on average (16% of their size). That missed our marks, but beat predicting no change between like cases. The others' mean misses were: HISS 0.36 eV (17%), r²SCAN 0.39 eV (18%). At the Si and Ge of a channel, its barriers counted from H₂ in the gas were on average 0.33 eV too low (21%), and its energies to free an H atom 0.48 eV too high (18%). Some of the measured barriers count from H₂ dissolved in the oxide, which could move that first error by 0.1 eV (6%) either way. Those are all in Si, SiGe, SiC or SiO₂, and no other material's, passivant's or step's energy was checked. r²SCAN's anharmonic X–H stretches were on average 2.6% from 12 measured ones, some of them on free surfaces. That failed our check, as it did no better between like cases than predicting no change. Against 10 measured levels of dangling bonds at Si and SiC under SiO₂, HSE06 was 0.58 eV off on average (28% of the gap). That failed our check, as it did no better between like cases than predicting no change. On Si its +1/0 levels were on average 0.31 eV too low (28%), and its 0/−1 levels 0.13 eV too high (12%). On SiC those of a C adatom over a second-layer C, which may not be the measured centre, were 2.01 eV too high (62%). Against 46 measured levels of main-group defects in bulk crystals, placed in the middle of such stacks' channels, HSE06 gave a value for 43, and was 0.13 eV off on average (7% of the gap). That missed our marks, but beat predicting no change between like cases. Against 24 measured levels of transition metals placed likewise, HSE06 was 0.18 eV off on average (13% of the gap). That passed our check. Against 9 measured levels in insulators, which are less surely assigned, HSE06 gave a value for 7, and was 0.54 eV off on average (8% of the insulator's calculated gap), mostly too low. That missed our marks, but beat predicting no change between like cases. Against 36 measured valence offsets at insulators, HSE06 was 0.73 eV off on average (36% of their size), mostly too low. That missed our marks, but beat predicting no change between like cases. HSE06's isotropic hyperfine couplings were a median of 22% from 9 measured ones. That missed our marks, but beat predicting no change between like cases. For SiO₂ on Si₃N₄, the HSE06 barrier for holes from amorphous Si₃N₄ into amorphous SiO₂, as a mean over its interfaces, is 0.28 eV (11%) under one laboratory's measurement. At the nitride's K centre (a dangling bond on Si with three N behind it), HSE06 had the neutral's spin on that Si, as measured, at 6 of 6 sites, and the measured negative U at 2 of 6 sites (with no value at 1). The mean of its two levels was 1.22 eV too low (27% of the gap). This is no independent check. "], "members": [{"member": "As in place of the Si", "note": "Bare: In r²SCAN charge 0 lies 0.72 eV lower, by its relaxation alone, once the defect has moved to a site nearby, which isn't counted here.", "HSE06": 3.14, "HISS": 3.72, "TASK": 2.62, "r²SCAN": 2.46}, {"member": "P in place of the Si", "note": "Bare: In r²SCAN charge 0 lies 0.72 eV lower, by its relaxation alone, once the defect has moved to a site nearby, which isn't counted here.", "HSE06": 3.32, "HISS": 3.93, "TASK": 2.78, "r²SCAN": 2.62}, {"member": "Sb in place of the Si", "note": "Bare: In r²SCAN charge 0 lies 0.72 eV lower, by its relaxation alone, once the defect has moved to a site nearby, which isn't counted here. With the passivant: In HSE06's charge −2 every held start rebonded, so that the defect left the site at which it was made, or spread into the glass. A level to a charge that stayed includes that rearrangement, which needn't be undone when the carrier returns.", "HSE06": 2.78, "HISS": 3.32, "TASK": 2.37, "r²SCAN": 2.13}], "agreement": {"margin": 0.05, "HISS against HSE06": {"on_each_member's_sign": {"agree": 3, "disagree": 0}, "on_each_pair's_order": {"agree": 3, "disagree": 0}, "mean_difference": 0.577, "mean_absolute_difference_as_percent_of_the_mean_size": 18.7, "mean_absolute_difference_in_changes_between_members_as_percent_of_their_mean_size": 13.0}, "TASK against HSE06": {"on_each_member's_sign": {"agree": 3, "disagree": 0}, "on_each_pair's_order": {"agree": 3, "disagree": 0}, "mean_difference": -0.49, "mean_absolute_difference_as_percent_of_the_mean_size": 15.9, "mean_absolute_difference_in_changes_between_members_as_percent_of_their_mean_size": 24.1}, "r²SCAN against HSE06": {"on_each_member's_sign": {"agree": 3, "disagree": 0}, "on_each_pair's_order": {"agree": 3, "disagree": 0}, "mean_difference": -0.677, "mean_absolute_difference_as_percent_of_the_mean_size": 22.0, "mean_absolute_difference_in_changes_between_members_as_percent_of_their_mean_size": 9.3}}}, {"quantity": "the level −1/−2 with the passivant, in eV over the valence edge of amorphous Si₃N₄", "methods_and_checks": ["Plane-wave PAW DFT, with waves that fade out about a cutoff of 510 eV and end at 561, the one k-point (¼, ¼, ¼) and 0.01 eV of Gaussian smearing. The meta-GGA r²SCAN and the screened hybrid HSE06 each relaxed all the atoms, at a fixed lattice. The learned potential PET-MAD proposed the forms. Each defect is in its lowest held charge, and a group such as OH is whole unless a note says otherwise. A layer's band edges are calculated apart, in the same functional on a k-mesh, and lined up by the potential at its inner atoms. They are the bulk material's, and lack a thin layer's confinement, though a monolayer's are those of the lone sheet. A crystal's have r²SCAN's shift from spin–orbit coupling, which nothing else has, and a glass's lie in the tails of its bands. Against 10 measured activation energies of H₂'s reaction with dangling bonds and of the H's loss, with zero-point terms, HSE06 was 0.35 eV off on average (16% of their size). That missed our marks, but beat predicting no change between like cases. The others' mean misses were: HISS 0.36 eV (17%), r²SCAN 0.39 eV (18%). At the Si and Ge of a channel, its barriers counted from H₂ in the gas were on average 0.33 eV too low (21%), and its energies to free an H atom 0.48 eV too high (18%). Some of the measured barriers count from H₂ dissolved in the oxide, which could move that first error by 0.1 eV (6%) either way. Those are all in Si, SiGe, SiC or SiO₂, and no other material's, passivant's or step's energy was checked. r²SCAN's anharmonic X–H stretches were on average 2.6% from 12 measured ones, some of them on free surfaces. That failed our check, as it did no better between like cases than predicting no change. Against 10 measured levels of dangling bonds at Si and SiC under SiO₂, HSE06 was 0.58 eV off on average (28% of the gap). That failed our check, as it did no better between like cases than predicting no change. On Si its +1/0 levels were on average 0.31 eV too low (28%), and its 0/−1 levels 0.13 eV too high (12%). On SiC those of a C adatom over a second-layer C, which may not be the measured centre, were 2.01 eV too high (62%). Against 46 measured levels of main-group defects in bulk crystals, placed in the middle of such stacks' channels, HSE06 gave a value for 43, and was 0.13 eV off on average (7% of the gap). That missed our marks, but beat predicting no change between like cases. Against 24 measured levels of transition metals placed likewise, HSE06 was 0.18 eV off on average (13% of the gap). That passed our check. Against 9 measured levels in insulators, which are less surely assigned, HSE06 gave a value for 7, and was 0.54 eV off on average (8% of the insulator's calculated gap), mostly too low. That missed our marks, but beat predicting no change between like cases. Against 36 measured valence offsets at insulators, HSE06 was 0.73 eV off on average (36% of their size), mostly too low. That missed our marks, but beat predicting no change between like cases. HSE06's isotropic hyperfine couplings were a median of 22% from 9 measured ones. That missed our marks, but beat predicting no change between like cases. For SiO₂ on Si₃N₄, the HSE06 barrier for holes from amorphous Si₃N₄ into amorphous SiO₂, as a mean over its interfaces, is 0.28 eV (11%) under one laboratory's measurement. At the nitride's K centre (a dangling bond on Si with three N behind it), HSE06 had the neutral's spin on that Si, as measured, at 6 of 6 sites, and the measured negative U at 2 of 6 sites (with no value at 1). The mean of its two levels was 1.22 eV too low (27% of the gap). This is no independent check. "], "members": [{"member": "As in place of the Si", "note": "In HSE06 these two charges are never the lowest together. Bare: In r²SCAN charge 0 lies 0.72 eV lower, by its relaxation alone, once the defect has moved to a site nearby, which isn't counted here.", "HSE06": 3.12, "HISS": 3.71, "TASK": 2.66, "r²SCAN": 2.52}, {"member": "P in place of the Si", "note": "In HSE06 these two charges are never the lowest together. Bare: In r²SCAN charge 0 lies 0.72 eV lower, by its relaxation alone, once the defect has moved to a site nearby, which isn't counted here.", "HSE06": 3.02, "HISS": 3.63, "TASK": 2.5, "r²SCAN": 2.41}, {"member": "Sb in place of the Si", "note": "In HSE06 these two charges are never the lowest together. Bare: In r²SCAN charge 0 lies 0.72 eV lower, by its relaxation alone, once the defect has moved to a site nearby, which isn't counted here. With the passivant: In HSE06's charge −2 every held start rebonded, so that the defect left the site at which it was made, or spread into the glass. A level to a charge that stayed includes that rearrangement, which needn't be undone when the carrier returns.", "HSE06": 2.52, "HISS": 3.04, "TASK": 2.22, "r²SCAN": 1.95}], "agreement": {"margin": 0.05, "HISS against HSE06": {"on_each_member's_sign": {"agree": 3, "disagree": 0}, "on_each_pair's_order": {"agree": 3, "disagree": 0}, "mean_difference": 0.573, "mean_absolute_difference_as_percent_of_the_mean_size": 19.9, "mean_absolute_difference_in_changes_between_members_as_percent_of_their_mean_size": 15.0}, "TASK against HSE06": {"on_each_member's_sign": {"agree": 3, "disagree": 0}, "on_each_pair's_order": {"agree": 3, "disagree": 0}, "mean_difference": -0.427, "mean_absolute_difference_as_percent_of_the_mean_size": 14.8, "mean_absolute_difference_in_changes_between_members_as_percent_of_their_mean_size": 36.7}, "r²SCAN against HSE06": {"on_each_member's_sign": {"agree": 3, "disagree": 0}, "on_each_pair's_order": {"agree": 3, "disagree": 0}, "mean_difference": -0.593, "mean_absolute_difference_as_percent_of_the_mean_size": 20.6, "mean_absolute_difference_in_changes_between_members_as_percent_of_their_mean_size": 6.7}}}, {"quantity": "the binding energy against the free atoms or radicals, in eV, with the Fermi level at mid-gap in amorphous Si₃N₄", "methods_and_checks": ["Plane-wave PAW DFT, with waves that fade out about a cutoff of 510 eV and end at 561, the one k-point (¼, ¼, ¼) and 0.01 eV of Gaussian smearing. The meta-GGA r²SCAN and the screened hybrid HSE06 each relaxed all the atoms, at a fixed lattice. The learned potential PET-MAD proposed the forms. Each defect is in its lowest held charge, and a group such as OH is whole unless a note says otherwise. A layer's band edges are calculated apart, in the same functional on a k-mesh, and lined up by the potential at its inner atoms. They are the bulk material's, and lack a thin layer's confinement, though a monolayer's are those of the lone sheet. A crystal's have r²SCAN's shift from spin–orbit coupling, which nothing else has, and a glass's lie in the tails of its bands. Against 10 measured activation energies of H₂'s reaction with dangling bonds and of the H's loss, with zero-point terms, HSE06 was 0.35 eV off on average (16% of their size). That missed our marks, but beat predicting no change between like cases. The others' mean misses were: HISS 0.36 eV (17%), r²SCAN 0.39 eV (18%). At the Si and Ge of a channel, its barriers counted from H₂ in the gas were on average 0.33 eV too low (21%), and its energies to free an H atom 0.48 eV too high (18%). Some of the measured barriers count from H₂ dissolved in the oxide, which could move that first error by 0.1 eV (6%) either way. Those are all in Si, SiGe, SiC or SiO₂, and no other material's, passivant's or step's energy was checked. r²SCAN's anharmonic X–H stretches were on average 2.6% from 12 measured ones, some of them on free surfaces. That failed our check, as it did no better between like cases than predicting no change. Against 10 measured levels of dangling bonds at Si and SiC under SiO₂, HSE06 was 0.58 eV off on average (28% of the gap). That failed our check, as it did no better between like cases than predicting no change. On Si its +1/0 levels were on average 0.31 eV too low (28%), and its 0/−1 levels 0.13 eV too high (12%). On SiC those of a C adatom over a second-layer C, which may not be the measured centre, were 2.01 eV too high (62%). Against 46 measured levels of main-group defects in bulk crystals, placed in the middle of such stacks' channels, HSE06 gave a value for 43, and was 0.13 eV off on average (7% of the gap). That missed our marks, but beat predicting no change between like cases. Against 24 measured levels of transition metals placed likewise, HSE06 was 0.18 eV off on average (13% of the gap). That passed our check. Against 9 measured levels in insulators, which are less surely assigned, HSE06 gave a value for 7, and was 0.54 eV off on average (8% of the insulator's calculated gap), mostly too low. That missed our marks, but beat predicting no change between like cases. Against 36 measured valence offsets at insulators, HSE06 was 0.73 eV off on average (36% of their size), mostly too low. That missed our marks, but beat predicting no change between like cases. HSE06's isotropic hyperfine couplings were a median of 22% from 9 measured ones. That missed our marks, but beat predicting no change between like cases. For SiO₂ on Si₃N₄, the HSE06 barrier for holes from amorphous Si₃N₄ into amorphous SiO₂, as a mean over its interfaces, is 0.28 eV (11%) under one laboratory's measurement. At the nitride's K centre (a dangling bond on Si with three N behind it), HSE06 had the neutral's spin on that Si, as measured, at 6 of 6 sites, and the measured negative U at 2 of 6 sites (with no value at 1). The mean of its two levels was 1.22 eV too low (27% of the gap). This is no independent check. "], "members": [{"member": "Br", "note": "At mid-gap HSE06 has the charge +1 when bare, and 0 with the passivant. The stack was built round an H atom at this site, so a larger passivant may have less room than one that was there as the insulator grew. In HSE06's charge +2 the passivant has left the defect's own atoms, and bonds to N65. Bare: In r²SCAN charge 0 lies 0.72 eV lower, by its relaxation alone, once the defect has moved to a site nearby, which isn't counted here. With the passivant: In HSE06's charge +2 every held start rebonded, so that the defect left the site at which it was made, or spread into the glass. A level to a charge that stayed includes that rearrangement, which needn't be undone when the carrier returns. With the passivant: In r²SCAN charge +2 is the lowest in part of the gap, by its relaxation alone, once the defect has moved to a site nearby, which isn't counted here. With the passivant: In HSE06's charge +2 the defect's rebonding has left Si163 short of a bond, about 3 Å away and 5.4 Å into the amorphous Si₃N₄ from interface 1, Si₃N₄ under SiO₂. A carrier on such an atom counts as staying at the defect, but the place given and the model of the images don't follow it there. ", "HSE06": 1.16, "HISS": 1.16, "r²SCAN": 1.63}, {"member": "Cl", "note": "At mid-gap HSE06 has the charge +1 when bare, and 0 with the passivant. The stack was built round an H atom at this site, so a larger passivant may have less room than one that was there as the insulator grew. In HSE06's charge +2 the passivant has left the defect's own atoms, and bonds to N65. Bare: In r²SCAN charge 0 lies 0.72 eV lower, by its relaxation alone, once the defect has moved to a site nearby, which isn't counted here. With the passivant: In HSE06's charge +2 every held start rebonded, so that the defect left the site at which it was made, or spread into the glass. A level to a charge that stayed includes that rearrangement, which needn't be undone when the carrier returns.", "HSE06": 2.15, "HISS": 2.13, "r²SCAN": 2.6}, {"member": "H", "note": "At mid-gap HSE06 has the charge +1 when bare, and 0 with the passivant. Bare: In r²SCAN charge 0 lies 0.72 eV lower, by its relaxation alone, once the defect has moved to a site nearby, which isn't counted here.", "HSE06": 2.34, "HISS": 2.35, "r²SCAN": 2.65}, {"member": "S", "note": "At mid-gap HSE06 has the charge +1 when bare, and +1 with the passivant. The stack was built round an H atom at this site, so a larger passivant may have less room than one that was there as the insulator grew. In HSE06 the passivant isn't only a cap, as it also bonds to other atoms: in charge +2 and 0, N65; in charge +1 and −1, N65 and Si163; in charge −2, Si163; in charge −3, Si163 and Si185. Such a charge's energies aren't those of one bond. In HSE06's charge +4 the passivant has left the defect's own atoms, and bonds to N9 and N65. In HSE06's charge +3 the passivant has left the defect's own atoms, and bonds to N9 and N65. Bare: In r²SCAN charge 0 lies 0.72 eV lower, by its relaxation alone, once the defect has moved to a site nearby, which isn't counted here. With the passivant: In HSE06's charge +4 and +3 every held start rebonded, so that the defect left the site at which it was made, or spread into the glass. A level to a charge that stayed includes that rearrangement, which needn't be undone when the carrier returns. With the passivant: In HSE06's charge +4 the defect's rebonding has left Si123 short of a bond, about 4 Å away and 0.8 Å into the amorphous Si₃N₄ from interface 2, Si₃N₄ under SiO₂. In HSE06's charge +4, +3, +2 and 0 the defect's rebonding has left Si163 short of a bond, about 4 Å away and 5.0 Å into the amorphous Si₃N₄ from interface 1, Si₃N₄ under SiO₂. In charge 0 an unpaired electron is centred there. A carrier on such an atom counts as staying at the defect, but the place given and the model of the images don't follow it there. ", "HSE06": 2.12, "HISS": 2.07}], "agreement": {"margin": 0.05, "all methods": {"on_each_member's_sign": {"agree": 4, "disagree": 0}, "on_each_pair's_order": {"agree": 4, "disagree": 0, "too_close_to_tell": 2}}, "HISS against HSE06": {"on_each_member's_sign": {"agree": 4, "disagree": 0}, "on_each_pair's_order": {"agree": 5, "disagree": 0, "too_close_to_tell": 1}, "mean_difference": -0.015, "mean_absolute_difference_as_percent_of_the_mean_size": 1.0, "mean_absolute_difference_in_changes_between_members_as_percent_of_their_mean_size": 5.6}, "r²SCAN against HSE06": {"on_each_member's_sign": {"agree": 3, "disagree": 0}, "on_each_pair's_order": {"agree": 2, "disagree": 0, "too_close_to_tell": 1}, "mean_difference": 0.41, "mean_absolute_difference_as_percent_of_the_mean_size": 21.8, "mean_absolute_difference_in_changes_between_members_as_percent_of_their_mean_size": 13.6}}}]}